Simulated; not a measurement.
{"formula": "Ba2GdAg5Se6", "space_group": "C2/m", "property": "relaxed structure and formation energy", "method": {"name": "r²SCAN+rVV10", "program": "dft"}, "notes": ["A learned potential took the relaxation's first steps, and DFT finished it. No distortion of lower symmetry was looked for, except any that an order of spins or orbitals brings, so the crystal may be unstable against one.", "The hull is built from a list of measured and predicted phases of these elements, in the same method. Most of those were relaxed by a learned potential and then loosely by DFT, which in a few left the potential's cell as it was.", "In our tests the cohesive energies of 22 transition metals missed by 0.4 eV per atom on average, and a compound carries its elements' errors in proportion.", "A label such as Ag1 counts that element's sites, in the structure's order.", "Our list of phases has no other structure of this formula, so none was compared.", "Its gap is called direct or indirect in the zone of the magnetic cell, which is twice as large as the crystal's primitive cell and folds its bands.", "The gap in r²SCAN+rVV10 is typically 20 to 30% too narrow, by our tests.", "r²SCAN+rVV10 can choose the wrong magnetic order, or give one to a crystal that really has none."], "structure": {"cell": {"a": 14.272, "b": 4.353, "c": 11.457, "beta": 93.36}, "sites": [["Ag", "2a", 0, 0, 0], ["Ag", "4i", 0.0242, 0, 0.2518], ["Ag", "4i", 0.3664, 0, 0.0371], ["Ba", "4i", 0.2516, 0, 0.709], ["Gd", "2d", 0, 0.5, 0.5], ["Se", "4i", 0.1309, 0, 0.4531], ["Se", "4i", 0.163, 0, 0.0966], ["Se", "4i", 0.417, 0, 0.2625]], "relaxed_in": "r²SCAN+rVV10", "before_relaxation": {"source": "a guess, made by putting other elements into another crystal's structure, and relaxing or resizing it with learned potentials", "space_group": "C2/m", "cell": {"a": 14.521, "b": 4.353, "c": 11.557, "beta": 94.48}, "sites": [["Ag", "2a", 0, 0, 0], ["Ag", "4i", 0.0218, 0, 0.2501], ["Ag", "4i", 0.3627, 0, 0.0385], ["Ba", "4i", 0.2518, 0, 0.7057], ["Gd", "2d", 0, 0.5, 0.5], ["Se", "4i", 0.1285, 0, 0.4517], ["Se", "4i", 0.1605, 0, 0.0979], ["Se", "4i", 0.414, 0, 0.2636]]}}, "values": {"formation_energy_eV_per_atom": -1.176, "energy_above_hull_meV_per_atom": 0, "cohesive_energy_eV_per_atom": 4.09, "band_gap_eV": 1.43, "gap_is_direct": false, "least_direct_gap_eV": 1.58, "density_g_per_cm3": 6.75, "volume_Å3_per_atom": 25.38, "magnetic_order": "antiferromagnetic", "kind_of_order_is_decided_in_this_method": true, "net_moment_μB_per_formula_unit": 0.0, "dimensions_of_bonding": 3, "is_polar": false, "nearest_neighbours_Å": {"Ag–Se": 2.52, "Gd–Se": 2.9, "Ba–Se": 3.27}, "neighbours": {"Ag1": "2 Se at 2.52 Å (180° apart) and 6 Ag (2 at 2.88 and 4 at 2.94 Å)", "Ag2": "4 Se (2 at 2.67, 1 at 2.69 and 1 at 2.74 Å) and 1 Ag at 2.88 Å [AgSe₄ tetrahedron, angles 99 to 118°]", "Ag3": "4 Se (1 at 2.64, 2 at 2.68 and 1 at 3.02 Å) and 2 Ag at 2.94 Å [AgSe₄, with angles of 89, 90, 109 and 126°]", "Ba": "7 Se at 3.27 to 3.37 Å", "Gd": "6 Se (2 at 2.90 and 4 at 2.94 Å) [GdSe₆ octahedron, angles 84 to 96°]", "Se1": "1 Ag at 2.69 Å, 2 Gd at 2.94 Å and 3 Ba (1 at 3.31 and 2 at 3.37 Å)", "Se2": "5 Ag at 2.52 to 3.02 Å and 2 Ba at 3.30 Å", "Se3": "3 Ag (1 at 2.64 and 2 at 2.67 Å), 1 Gd at 2.90 Å and 2 Ba at 3.27 Å"}, "shortest_distances_of_other_pairs_Å": {"Ag–Gd": 3.61, "Ag–Ba": 3.87}, "lowest_mixture_of_other_formulas": [{"formula": "BaGdAgSe3", "space_group": "Cmcm", "share_of_atoms": 0.429, "formation_energy_eV_per_atom": -1.803, "structure_is_by_analogy": true}, {"formula": "BaAg8Se5", "space_group": "P2_1/m", "share_of_atoms": 0.333, "formation_energy_eV_per_atom": -0.454, "structure_is_by_analogy": true}, {"formula": "BaAg2Se2", "space_group": "Pnma", "share_of_atoms": 0.238, "formation_energy_eV_per_atom": -1.047, "structure_is_by_analogy": true}], "energy_above_that_mixture_meV_per_atom": -3}, "notes_on_the_results": {"notes": ["The lowest orders that were compared lie within 1 meV per magnetic atom of each other, so in this method the crystal would order only below about 10 K, if at all, unless other pairs of spins couple more strongly.", "Through its 2 Se, Ag1 shares corners with 8 Ag (Ag–Se–Ag 66 to 141°) and 4 Ba. Through its 4 Se, Ag2 shares edges with 3 Ba and 2 Gd, and corners with 8 Ag (Ag–Se–Ag 66 to 153°) and 3 Ba. Through its 4 Se, Ag3 shares edges with 2 Ag and 3 Ba, and corners with 10 Ag (Ag–Se–Ag 69 to 153°), 2 Ba and 1 Gd. Through its 7 Se, Ba shares faces with 2 Ba, edges with 6 Ag, 2 Ba and 3 Gd, and corners with 7 Ag and 2 Gd. Through its 6 Se, Gd shares edges with 4 Ag, 6 Ba and 2 Gd, and corners with 2 Ag and 4 Ba.", "The formation energy is relative to fcc Ag, bcc Ba, ferromagnetic hcp Gd and trigonal Se.", "The relaxed crystal is itself among the listed phases, one built by analogy with a form of Ba₂YAg₅S₆."], "on_the_method": {"known_error": "On compounds with a large volume per atom in our tests, it missed measured formation enthalpies by 0.06 eV per atom and volumes by 1.7% on average. Its competing phases and elements may have used any of our builds. Put on one zero, their energies agreed within 0.13 meV per atom in nine of ten, but about one magnetic run in fifty ended in another state."}}, "run_times": {"relaxation_and_ground_state": ["The learned potential PET-OMat, first guess at the structure, which DFT may not use (14 atoms): 7 s on 4 vCPUs (AMD EPYC).", "r²SCAN+rVV10 single point, 2 runs (14 atoms, 24 k-points, spin-polarised): 33 s (light settings) and 39 s on 4 vCPUs (Intel Xeon).", "r²SCAN+rVV10 single point, 10 runs (spin-polarised): from 7 s (28 atoms, 12 k-points, light settings) to 2.1 min (28 atoms, 72 k-points) on 16 vCPUs, summing to 4.5 min.", "r²SCAN+rVV10 relaxation (14 atoms, 24 k-points, spin-polarised, 5 steps): 20 s on 16 vCPUs (Intel Xeon).", "r²SCAN+rVV10 single point with band energies, 2 runs (28 atoms, 72 k-points, spin-polarised): 1.8 min (bands at 29 k-points) and 4.6 min (bands at 65 k-points) on 16 vCPUs (Intel Xeon).", "Together these used 3.1 vCPU-hours."]}}